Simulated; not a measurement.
{"formula": "BaZnF4", "space_group": "Cmc2_1", "property": "the elastic constants, and the bulk, shear and Young's moduli", "method": {"name": "small strains, starting from the crystal as relaxed in optB88-vdW", "program": "VASP 6.6.1", "run_in": "optB88-vdW", "as_run": ["VASP strained the relaxed crystal, in optB88-vdW."], "by_quantity": ["bulk modulus: optB88-vdW, Hill's mean"], "in_general": "The cell is strained slightly along each independent direction, its atoms are relaxed, and the elastic constants are read from the stresses, in the ground state's own method and magnetic order. The moduli are Hill's means for a dense polycrystal at 0 K. They say how a perfect crystal gives at first, and nothing of when it yields or breaks. Our DFT code, VASP or ABINIT gives the forces and stresses, and our own scripts fit the constants to them. Outside our DFT code they also relax the atoms, and they correct VASP's stress for its cutoff."}, "notes": ["VASP strained the relaxed crystal, in optB88-vdW."], "values": {"bulk_modulus_in_GPa": 59, "shear_modulus_in_GPa": 25, "Young's_modulus_in_GPa": 66}, "structure": {"cell": {"a": 4.248, "b": 14.528, "c": 5.836}, "sites": [["Ba", "4a", 0, 0.1463, 0], ["Zn", "4a", 0, 0.4114, 0.0371], ["F", "4a", 0, 0.0777, 0.5485], ["F", "4a", 0, 0.2998, 0.2415], ["F", "4a", 0, 0.3302, 0.7645], ["F", "4a", 0, 0.4702, 0.3668]], "relaxed_in": "optB88-vdW", "starting_structure": "a measured one from the Crystallography Open Database"}, "notes_on_the_results": {"notes": ["Elastic constants in GPa (atoms relaxed under strains of about 1%, x along a and y in the plane of a and b): C₁₁ = 132, C₁₂ = 44.7, C₁₃ = 63.8, C₂₂ = 72.8, C₂₃ = 34.6, C₃₃ = 78.9, C₄₄ = 17.7, C₅₅ = 41.0, C₆₆ = 28.3.", "A polycrystal, by Hill's mean: bulk modulus 59.2 GPa, shear modulus 25.2 GPa, Young's modulus 66.1 GPa, Poisson's ratio 0.31."]}, "run_times": {"this_calculation": ["The learned potential PET-OMat, finite-difference Hessian to precondition DFT's relaxation, 7 runs (12 atoms): 10 to 13 s each on 4 vCPUs, summing to 82 s.", "VASP, optB88-vdW relaxation in a fixed cell for the elastic constants, 7 runs (12 atoms, 135 k-points): from 2.9 min (2 steps) to 6.7 min (3 steps) on 16 vCPUs, summing to 36 min.", "Together these used 9.7 vCPU-hours."]}}